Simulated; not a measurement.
{"formula": "Zr2Cr4Ge3C3", "space_group": "C2/c", "property": "magnetic ground state among collinear orders", "method": {"name": "r²SCAN", "program": "dft", "known_error": "On metals of V to Ni other than oxides and halides in our tests, it told rightly whether a magnet has a net moment or is an antiferromagnet in 82 of 96, made strong magnets' net moments 14% too large on average, and gave moments to 13 of 22 that have no magnetic order. Its competing phases and elements may have used any of our builds. Put on one zero, their energies agreed within 0.13 meV per atom in nine of ten, but about one magnetic run in fifty ended in another state."}, "notes": ["The moments are spins alone, and a site's is that within a sphere whose radius is about 0.4 of its atom's shortest bond.", "A label such as Cr1 counts that element's sites, in the structure's order.", "r²SCAN puts the magnetic metals Cr, Fe and Co too low in energy beside many of their compounds, so one that has been made can seem unstable, most of all where that element is among its competing phases.", "Plain r²SCAN's moments in the antiferromagnetic metals that we tested were about right where the measured ones are large, but 1 to 2 μB too high where those are about 2 μB or less. Plain r²SCAN also gives moments, small or large, to many metals that have no magnetic order."], "caution": "Some of these results are doubtful; see the notes after them.", "structure": {"cell": {"a": 9.239, "b": 5.328, "c": 12.946, "beta": 103.74}, "sites": [["Zr", "8f", 0.045, 0.0812, 0.8908], ["Cr", "8f", 0.1102, 0.4124, 0.0807], ["Cr", "8f", 0.2252, 0.4188, 0.4193], ["Ge", "4e", 0, 0.4964, 0.25], ["Ge", "8f", 0.2098, 0.1252, 0.25], ["C", "4c", 0.25, 0.25, 0], ["C", "8f", 0.0864, 0.2588, 0.5]], "relaxed_in": "r²SCAN", "starting_structure": "a calculated one from the Open Quantum Materials Database"}, "values": {"magnetic_order": "antiferromagnetic", "kind_of_order_is_decided_in_this_method": true, "net_moment_μB_per_formula_unit": 0.0, "site_moments_μB": {"Cr1": [1.65, -1.65], "Cr2": [1.65, -1.65]}, "list_of_orders": [{"order": "the ground state's order (spins opposed in all of the Cr1–Cr2 pairs at 2.74 Å, all of the Cr2–Cr2 pairs at 2.78 Å and all of the Cr1–Cr2 pairs at 4.19 Å)", "energy_meV_per_magnetic_atom": -83}, {"order": "spins opposed in all of the Cr1–Cr2 pairs at 2.74 Å, all of the Cr2–Cr2 pairs at 2.78 Å and none of the Cr1–Cr2 pairs at 4.19 Å", "energy_meV_per_magnetic_atom": -77}, {"order": "spins opposed in half of the Cr1–Cr2 pairs at 2.74 Å, half of the Cr2–Cr2 pairs at 2.78 Å and half of the Cr1–Cr2 pairs at 4.19 Å", "energy_meV_per_magnetic_atom": -43}, {"order": "parallel spins", "energy_meV_per_magnetic_atom": 0}]}, "ground_state": {"method": "r²SCAN", "program": "dft", "energy_above_hull_meV_per_atom": 10}, "notes_on_the_results": {"notes": ["By their coarse meshes of k-points, the list's energies can be several meV off.", "Spins are opposed in all of the Cr2–Cr2 pairs at 2.71 Å and in all of the Cr1–Cr1 pairs at 2.71 Å. The spins form alternating (001) layers, 2.0 to 4.3 Å apart.", "This is the lowest state found from 59 collinear starts. The list's distances and energies, per Cr, are from rougher runs with fewer k-points, on the structure relaxed from parallel spins. With the two compared states relaxed and with the full k-points, this state lies 99 meV per Cr below parallel spins. The list leaves out further states, from −29 up."]}}